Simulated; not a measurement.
{"material": "amorphous Hf₇₁Y₁₉Si₁₀ oxide", "family": "amorphous high-κ oxides", "design": {"base": "Hf", "second": "Y", "second_percent": 19, "third": "Si", "third_percent": 10, "fourth": null, "fourth_percent": 0, "nitrogen": 0}, "nominal_atomic_percent": {"Hf": 24.44, "O": 65.58, "Si": 3.44, "Y": 6.54}, "method": "One cell of this glass, which learned potentials quenched from the melt and DFT then relaxed. One cell's values scatter about the glass's. Springs kept the hot anions from pairing. So fast a quench leaves more disorder than a real glass has, and the composition may really crystallise or unmix. VASP then calculated the cells in r²SCAN+rVV10 at one k-point, without spin. A cell counts as relaxed if no force is over 0.15 eV/Å. A learned potential proposes how the ions follow a strain or a field, and directions in which it slides are pinned. That can leave one cell's modulus a fifth too high. The moduli are Voigt's averages, an upper bound. Neighbours are counted within 1.32 times the cation's usual distance to its three nearest anions, and their means are over the cations. The mean bond length averages each kind of bond's median. The formation energy is from the elements' crystals and molecules, whose runs had their own cutoff and k-meshes, with no correction. The electrons' responses are plain r²SCAN's. The spectrum is of independent electrons on a finer mesh, with the empty bands raised by HSE06's shift. Tauc's line is fitted where α is 30,000 to 200,000 per cm, and no gap is given where it ends well below the cells' lowest transitions. The index is at 633 nm, from ε∞ in a finite field, with that spectrum's dispersion.", "check_against_measurements": {"summary": "Against measurements on dense films and bulk glasses of oxides and oxynitrides, this method's mean error, and its root-mean-square error in a change, were: density 1% low and 5% (45 cases); Young's modulus 18% low and 21% (29 cases); index 1% high and 3% (34 cases); dielectric constant κ 3% low and 37% (76 cases); Tauc gap 13% low and 23% (31 cases, and 1 with no value). Over amorphous materials of all sorts, they were 1% high and 2% for 50 bond lengths, and 1% high and 13% for 53 coordination numbers. No formation energy or thermal conductivity was compared.", "properties": {"density": {"bar": "met", "least_change_taken_as_resolved": "12%"}, "Young's modulus": {"bar": "missed, with an error in a change of 21% (23% among films), against a bar of 11% and 64% for predicting no change", "least_change_taken_as_resolved": "26%"}, "refractive index": {"bar": "missed, with an error in a change of 4.1% among films, against a bar of 3.5% and 19% for predicting no change", "least_change_taken_as_resolved": "7%"}, "dielectric constant κ": {"bar": "missed, with an error in a change of 37% (45% among films), against a bar of 15% and 90% for predicting no change", "least_change_taken_as_resolved": "57%"}, "Tauc gap": {"bar": "missed, with an error in a change of 23%, against a bar of 9% and 39% for predicting no change", "least_change_taken_as_resolved": "26%"}, "mean bond length": {"bar": "missed, with an error in a change of 2.7% among films, against a bar of 2% and 22% for predicting no change", "least_change_taken_as_resolved": "4%"}, "mean coordination number": {"bar": "missed, with an error in a change of 13% (15% among films), against a bar of 10% and 69% for predicting no change", "least_change_taken_as_resolved": "17%"}}}, "atoms_in_the_cell": {"Hf": 24, "O": 63, "Si": 3, "Y": 6}, "density_g_per_cm3": 8.381, "youngs_modulus_gpa": 151.983, "mean_coordination": 6.485, "mean_bond_length_angstrom": 2.138, "formation_energy_ev_per_atom": -3.694, "static_dielectric_constant": 19.163, "refractive_index": 2.057, "tauc_gap_ev": 5.446, "bulk_modulus_gpa": 114.77, "shear_modulus_gpa": 59.401, "electronic_dielectric_constant": 4.113, "hse06_gap_between_levels_at_gamma_ev": 5.378, "failures": [], "structure_from_the_learned_potential": {"cubic_cell_side_angstrom": 10.562, "positions_angstrom": {"Hf": [[7.989, 10.061, 9.498], [3.609, 5.124, 1.767], [9.263, 2.903, 0.417], [2.385, 2.555, 0.121], [5.376, 7.224, 10.546], [0.994, 1.676, 3.384], [10.202, 7.572, 7.179], [6.589, 2.161, 6.368], [5.653, 2.058, 0.889], [9.61, 3.981, 5.138], [9.868, 9.139, 1.732], [9.529, 2.019, 7.964], [2.929, 9.993, 1.563], [2.713, 6.37, 8.878], [8.342, 6.408, 10.445], [2.288, 5.923, 5.317], [0.217, 4.643, 8.824], [7.054, 4.669, 2.831], [3.842, 3.527, 7.362], [8.336, 7.114, 4.483], [5.152, 7.774, 3.814], [0.584, 9.121, 4.411], [6.392, 9.7, 1.721], [7.469, 9.561, 6.484]], "O": [[4.112, 7.881, 8.921], [0.457, 2.808, 9.815], [6.863, 5.72, 1.033], [7.876, 0.798, 7.63], [6.516, 6.166, 4.076], [1.166, 7.648, 5.607], [3.562, 4.233, 5.323], [1.272, 7.043, 10.267], [9.03, 1.226, 9.826], [5.088, 1.746, 7.664], [9.205, 5.929, 5.969], [10.023, 2.545, 2.22], [5.808, 4.061, 6.948], [7.229, 7.426, 6.281], [10.266, 9.361, 10.332], [8.298, 3.171, 6.643], [9.345, 8.821, 5.582], [8.911, 5.358, 3.387], [2.714, 1.542, 8.908], [7.654, 3.301, 4.221], [1.336, 8.933, 2.31], [6.083, 0.976, 2.488], [4.773, 9.117, 0.578], [4.972, 4.034, 3.03], [6.265, 9.423, 8.174], [3.897, 1.0, 0.576], [3.847, 5.909, 10.494], [2.629, 2.142, 6.421], [7.078, 8.579, 3.278], [3.71, 5.727, 7.246], [9.996, 7.759, 3.418], [10.178, 2.117, 4.786], [0.752, 4.801, 4.49], [4.252, 3.458, 0.523], [2.338, 9.496, 10.265], [6.561, 6.394, 9.03], [1.123, 5.99, 7.515], [10.069, 10.531, 3.334], [1.088, 8.498, 8.197], [5.053, 2.132, 4.912], [2.883, 2.49, 3.447], [2.457, 4.225, 8.944], [7.315, 0.591, 5.194], [9.47, 7.28, 1.181], [5.497, 9.204, 5.599], [6.336, 0.594, 10.288], [2.498, 6.038, 3.203], [4.328, 9.541, 3.087], [0.036, 3.648, 7.146], [7.251, 8.385, 0.143], [1.937, 0.069, 4.344], [0.505, 0.809, 7.48], [3.047, 10.261, 7.155], [1.623, 1.09, 1.499], [9.386, 6.285, 8.645], [8.292, 10.394, 1.423], [4.793, 6.911, 2.034], [9.753, 4.911, 0.456], [3.884, 7.219, 5.188], [8.721, 3.769, 9.053], [1.853, 4.255, 1.269], [8.837, 8.91, 8.069], [7.399, 3.069, 1.367]], "Si": [[2.096, 1.007, 7.473], [4.099, 3.216, 4.188], [1.056, 8.62, 9.795]], "Y": [[7.616, 5.185, 7.513], [0.348, 5.759, 2.276], [5.171, 7.496, 7.066], [8.275, 1.352, 3.368], [4.386, 10.381, 9.087], [3.978, 0.184, 5.187]]}}, "structure_relaxed_by_dft": {"cubic_cell_side_angstrom": 10.54, "positions_angstrom": {"Hf": [[7.965, 10.031, 9.481], [3.59, 5.113, 1.735], [9.234, 2.894, 0.409], [2.365, 2.543, 0.11], [5.353, 7.217, 10.519], [0.989, 1.694, 3.374], [10.183, 7.545, 7.153], [6.573, 2.166, 6.368], [5.637, 2.056, 0.878], [9.584, 3.972, 5.119], [9.831, 9.122, 1.749], [9.507, 2.006, 7.94], [2.923, 9.984, 1.581], [2.685, 6.404, 8.844], [8.316, 6.391, 10.415], [2.27, 5.912, 5.303], [0.23, 4.625, 8.805], [7.031, 4.657, 2.824], [3.831, 3.542, 7.355], [8.328, 7.103, 4.461], [5.149, 7.733, 3.811], [0.607, 9.114, 4.393], [6.361, 9.683, 1.733], [7.475, 9.539, 6.464]], "O": [[4.106, 7.888, 8.899], [0.447, 2.786, 9.78], [6.838, 5.693, 1.028], [7.849, 0.794, 7.61], [6.503, 6.149, 4.088], [1.163, 7.639, 5.602], [3.555, 4.245, 5.32], [1.259, 7.006, 10.311], [9.005, 1.217, 9.803], [5.073, 1.778, 7.687], [9.216, 5.917, 5.949], [9.998, 2.56, 2.223], [5.798, 4.075, 6.927], [7.252, 7.393, 6.29], [10.24, 9.334, 10.328], [8.279, 3.171, 6.623], [9.327, 8.803, 5.564], [8.886, 5.353, 3.369], [2.677, 1.494, 8.901], [7.632, 3.3, 4.22], [1.329, 8.915, 2.305], [6.049, 0.988, 2.488], [4.746, 9.104, 0.587], [4.962, 4.045, 3.028], [6.265, 9.394, 8.153], [3.877, 1.008, 0.588], [3.824, 5.907, 10.447], [2.623, 2.154, 6.415], [7.092, 8.549, 3.274], [3.707, 5.731, 7.247], [10.003, 7.736, 3.42], [10.148, 2.102, 4.786], [0.757, 4.775, 4.464], [4.239, 3.46, 0.522], [2.333, 9.471, 10.271], [6.552, 6.39, 9.012], [1.122, 5.956, 7.469], [10.052, 10.516, 3.346], [1.141, 8.397, 8.221], [5.037, 2.143, 4.916], [2.87, 2.526, 3.42], [2.442, 4.214, 8.921], [7.28, 0.593, 5.181], [9.407, 7.271, 1.195], [5.523, 9.147, 5.567], [6.312, 0.572, 10.28], [2.493, 6.033, 3.188], [4.36, 9.514, 3.076], [0.026, 3.634, 7.126], [7.216, 8.376, 0.148], [1.988, 0.072, 4.275], [0.498, 0.784, 7.437], [3.052, 10.235, 7.107], [1.596, 1.091, 1.494], [9.376, 6.266, 8.624], [8.267, 10.383, 1.435], [4.79, 6.889, 2.022], [9.723, 4.901, 0.43], [3.861, 7.216, 5.179], [8.69, 3.746, 9.029], [1.831, 4.247, 1.24], [8.849, 8.896, 8.057], [7.385, 3.053, 1.373]], "Si": [[2.094, 0.994, 7.443], [4.089, 3.226, 4.183], [1.054, 8.585, 9.818]], "Y": [[7.613, 5.181, 7.489], [0.348, 5.759, 2.245], [5.182, 7.475, 7.057], [8.251, 1.357, 3.357], [4.368, 10.343, 9.076], [4.015, 0.162, 5.144]]}}, "run_times": ["melt and quench on the learned potential PET-MAD-S 1.6 (with VASP's single points, to correct its pressure), 6 runs (96 to 102 atoms): 4,410 to 7,072 s each on 4 vCPUs (AMD EPYC).", "r²SCAN+rVV10 relaxation in VASP, 6 runs (96 to 102 atoms): 265 to 920 s each on 16 vCPUs (AMD EPYC, Intel Xeon).", "r²SCAN response to a field in VASP, 4 runs (96 to 102 atoms): 950 to 1,262 s each on 16 vCPUs (AMD EPYC, Intel Xeon).", "r²SCAN+rVV10 force constants in VASP, 4 runs (96 to 102 atoms): 527 to 805 s each on 16 vCPUs (AMD EPYC, Intel Xeon).", "r²SCAN+rVV10 elastic constants in VASP, 6 runs (96 to 102 atoms): 937 to 3,769 s each on 16 vCPUs (AMD EPYC, Intel Xeon).", "HSE06 levels in VASP, 4 runs (96 to 102 atoms): 276 to 357 s each on 16 vCPUs (AMD EPYC).", "r²SCAN optical spectrum in VASP, 4 runs (96 to 102 atoms): 806 to 1,593 s each on 16 vCPUs (AMD EPYC)."]}